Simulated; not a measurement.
{"formula": "AlN", "space_group": "F-43m", "property": "relaxed structure and ground state", "method": {"name": "r²SCANh", "program": "dft", "in_general": "The crystal is relaxed with density functional theory in a plane-wave PAW code, using r²SCANh, a hybrid of r²SCAN with a tenth of exact exchange, with spin. DFT starts from a learned potential's guess (PET-MAD or PET-OMat) where that lies near the starting structure, and from the starting structure too where the guess goes far. A few collinear magnetic orders are tried wherever a moment survives, and the relaxation keeps the starting symmetry unless such an order lowers it. All this is at 0 K, for perfectly ordered crystals, without zero-point energy, spin–orbit coupling, a Hubbard U or long-range dispersion forces. Here r²SCAN relaxes each crystal first and searches its magnetic orders. r²SCANh then relaxes it again on a coarser k-mesh, and its energy is corrected to the usual mesh by the change that r²SCAN shows between the two. That leaves an error of about 2 meV per atom in an insulator, and up to 20 in a metal. Where both functionals give a crystal no moments and a gap of over 0.15 eV, and r²SCAN shows that the coarser mesh displaces its structure, that is corrected in the same way."}, "structure": {"cell": {"a": 4.361}, "sites": [["Al", "4a", 0, 0, 0], ["N", "4c", 0.25, 0.25, 0.25]], "relaxed_in": "r²SCANh", "starting_structure": "a calculated one from the Materials Cloud three-dimensional crystals database, as copied in the data set Massive Atomic Diversity", "before_relaxation": {"space_group": "F-43m", "cell": {"a": 4.378}, "sites": [["Al", "4a", 0, 0, 0], ["N", "4c", 0.25, 0.25, 0.25]]}}, "values": {"volume_Å3_per_atom": 10.36, "density_g_per_cm3": 3.28, "formation_energy_eV_per_atom": -1.631, "band_gap_eV": 4.64, "least_direct_gap_eV": 5.64, "magnetic_order": "none"}, "notes_on_the_results": {"notes": ["Relaxed AlN: space group F-43m, 2 atoms in the primitive cell, 10.36 Å³ per atom, 3.28 g/cm³", "Neighbours: Al has 4 N at 1.89 Å [AlN₄ tetrahedron]. N has 4 Al at 1.89 Å. The shortest Al–Al distance is 3.08 Å.", "Formation energy: −1.631 eV per atom, from fcc Al (space group Fm-3m) and N₂ molecules.", "Magnetism: no moments.", "r²SCAN had relaxed the crystal to 10.43 Å³ per atom.", "Band gap (r²SCANh): 4.64 eV, indirect, from Γ to X. The least direct gap is 5.64 eV, at Γ. On this structure r²SCAN's gap is 3.95 eV, and its least direct gap is 4.90 eV."]}, "run_times": {"this_calculation": ["r²SCAN single point, 4 runs (2 atoms): from 1 s (5×5×5 k-mesh) to 3 s (12×12×12 k-mesh) on 4 vCPUs, summing to 9 s.", "r²SCAN relaxation (2 atoms, 432 k-points, 4 steps): 4 s on 4 vCPUs (Intel Xeon).", "r²SCANh relaxation (2 atoms, 5×5×5 k-mesh, 4 steps): 4 s on 16 vCPUs (Intel Xeon).", "r²SCAN single point with band energies, 3 runs (2 atoms, 432 k-points): from 1 s (bands at 96 k-points) to 2 s (bands at 18 k-points) on 4 vCPUs, summing to 4 s.", "r²SCANh single point with band energies, 2 runs (2 atoms, 6×6×6 k-mesh, bands at 1 k-point): 2 to 9 s each on 16 vCPUs (Intel Xeon).", "Together these used 5.1 vCPU-minutes."]}}